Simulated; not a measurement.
{"formula": "Ti7As2S2", "space_group": "Imm2", "property": "relaxed structure and formation energy", "method": {"name": "r²SCAN", "program": "dft", "known_error": "On compounds other than oxides and halides in our tests, it missed measured formation enthalpies by 0.06 eV per atom and volumes by 1.6% on average. Its competing phases and elements may have used any of our builds. Put on one zero, their energies agreed within 0.13 meV per atom in nine of ten, but about one magnetic run in fifty ended in another state."}, "notes": ["A learned potential took the relaxation's first steps, and DFT finished it. No distortion of lower symmetry was looked for, except any that an order of spins or orbitals brings, so the crystal may be unstable against one.", "The hull is built from a list of measured and predicted phases of these elements, in the same method. Most of those were relaxed by a learned potential and then loosely by DFT, which in a few left the potential's cell as it was.", "In our tests the cohesive energies of 22 transition metals missed by 0.4 eV per atom on average, and a compound carries its elements' errors in proportion.", "The states at the Fermi level are averaged over about 0.1 eV.", "A label such as Ti1 counts that element's sites, in the structure's order.", "Our list of phases has no other structure of this formula, so none was compared."], "values": {"formation_energy_eV_per_atom": -1.074, "energy_above_hull_meV_per_atom": 68, "cohesive_energy_eV_per_atom": 5.11, "band_gap_eV": 0.0, "states_at_fermi_level_per_eV_per_atom": 0.54, "unenhanced_sommerfeld_coefficient_mJ_per_K2_per_mol_of_atoms": 1.27, "density_g_per_cm3": 5.41, "volume_Å3_per_atom": 15.31, "magnetic_order": "none", "dimensions_of_bonding": 3, "is_polar": true, "nearest_neighbours_Å": {"Ti–S": 2.41, "Ti–As": 2.55}, "neighbours": {"Ti1": "3 As (1 at 2.56 and 2 at 2.60 Å), 10 Ti (4 at 3.04, 4 at 3.29 and 2 at 3.36 Å) and 2 S at 3.17 Å", "Ti2": "2 S at 2.46 Å, 3 As (1 at 2.55 and 2 at 2.58 Å) and 9 Ti at 2.86 to 3.36 Å", "Ti3": "3 S (2 at 2.41 and 1 at 2.54 Å), 1 As at 2.55 Å and 10 Ti at 2.86 to 3.36 Å", "Ti4": "3 S (2 at 2.52 and 1 at 2.77 Å), 2 As at 2.62 Å and 10 Ti at 2.89 to 3.36 Å", "As1": "7 Ti (2 at 2.55, 1 at 2.56 and 4 at 2.62 Å)", "As2": "8 Ti (2 at 2.55, 4 at 2.58 and 2 at 2.60 Å)", "S": "9 Ti (8 at 2.41 to 2.77 and 1 at 3.17 Å)"}, "lowest_mixture_of_other_formulas": [{"formula": "Ti2As", "space_group": "Pnma", "share_of_atoms": 0.545, "formation_energy_eV_per_atom": -0.938, "structure_is_from": "OQMD"}, {"formula": "Ti2S", "space_group": "Pnnm", "share_of_atoms": 0.273, "formation_energy_eV_per_atom": -1.209, "structure_is_from": "the Materials Project"}, {"formula": "TiS", "space_group": "P-6m2", "share_of_atoms": 0.182, "formation_energy_eV_per_atom": -1.651, "structure_is_from": "the Materials Project"}], "energy_above_that_mixture_meV_per_atom": 68}, "structure": {"cell": {"a": 3.355, "b": 12.972, "c": 7.736}, "sites": [["Ti", "2a", 0, 0, 0], ["Ti", "4d", 0, 0.121, 0.4082], ["Ti", "4d", 0, 0.3198, 0.6261], ["Ti", "4d", 0, 0.3494, 0.2344], ["As", "2a", 0, 0, 0.6687], ["As", "2b", 0, 0.5, 0.7573], ["S", "4d", 0, 0.2404, 0.9261]], "relaxed_in": "r²SCAN", "before_relaxation": {"source": "a calculated one from the Alexandria database", "space_group": "Imm2", "cell": {"a": 3.359, "b": 13.043, "c": 7.759}, "sites": [["Ti", "2a", 0, 0, 0], ["Ti", "4d", 0, 0.1216, 0.4077], ["Ti", "4d", 0, 0.3199, 0.6261], ["Ti", "4d", 0, 0.3494, 0.2353], ["As", "2a", 0, 0, 0.6675], ["As", "2b", 0, 0.5, 0.758], ["S", "4d", 0, 0.2402, 0.926]]}}, "notes_on_the_results": {"notes": ["Through its 1 to 3 As and 2 to 3 S, each Ti shares a face with 0 to 1 Ti, edges with 8 to 11 Ti, and corners with 14 to 16 Ti (Ti–As/S–Ti 80 to 158°).", "The formation energy is relative to ω-Ti (lower in r²SCAN than its usual form), black As (not its usual form) and orthorhombic S₈.", "No lower state came from starting with parallel or opposed spins."]}, "run_times": {"relaxation_and_ground_state": ["The learned potential PET-MAD, first guess at the structure, which DFT may not use (11 atoms): 9 s on 4 vCPUs (AMD EPYC).", "r²SCAN single point, 8 runs (11 atoms): from 31 s (288 k-points, light settings) to 84 s (540 k-points) on 4 vCPUs (Intel Xeon), summing to 7.0 min.", "r²SCAN single point, 4 runs (spin-polarised, light settings): from 16 s (11 atoms, 216 k-points) to 78 s (22 atoms, 144 k-points) on 16 vCPUs (Intel Xeon), summing to 2.4 min.", "r²SCAN relaxation (11 atoms, 225 k-points, 5 steps): 25 s on 16 vCPUs (Intel Xeon).", "r²SCAN single point with band energies (11 atoms, 288 k-points, bands at 249 k-points): 29 s on 16 vCPUs (Intel Xeon).", "Together these used 81 vCPU-minutes."]}}